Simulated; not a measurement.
{"title": "The residual resistivity of Ru (hcp) with Mg on sites of Ru, 12.0 for each 100 of all its sites", "composition, at.%": {"Ru": 88.0, "Mg": 12.0}, "the perfect crystal": "Ru (hcp), P6_3/mmc (194)", "series": ["The residual resistivity of Ru (hcp) with Mg on sites of Ru", "The residual resistivity of Ru (hcp) with defects, about 12 for each 100 of all the crystal's sites", "The residual resistivity of metals with Mg on sites of the host, about 12 for each 100 of all the crystal's sites"], "method": "The Kubo–Greenwood formula, summed by our own script on the levels and velocities of plane-wave PAW DFT in VASP 6.6.1, in r²SCAN, PBEsol and LDA, all on structures that PBEsol relaxed at 400 eV on 2×2×2 k-points. Each method has one self-consistent run on each cell, on 8 other inequivalent k-points, at 400 eV, with a Gaussian smearing of 0.1 eV and the PBE PAW datasets Mg and Ru. The runs have no spin, and no moments were tried. A periodic cell conducts perfectly by itself, so each one's conductivity, as a mean over directions, was summed with an added scattering rate η of 0.1 to 0.5 eV (a Lorentzian's half width), and fitted to 1/(ρ + aη) + cη. The result is the cells' mean ρ, and the extrapolation is our own. The atoms are at rest, so it leaves out phonons, as well as grain boundaries, surfaces, spin–orbit coupling and localisation beyond the cell.", "structures found by": "Three supercells of different shapes each had 192 Ru sites. In each, 23 random Ru atoms were replaced by Mg. Each cell was shaken and relaxed on the learned potential PET-MAD, and PBEsol then relaxed its atoms and its cell. The disorder is frozen in, and wasn't annealed. We didn't calculate whether the crystal would hold so much, or would hold it in this form, so a real film may instead have other defects, clusters or a second phase.", "our tests": "We compared about 680 of our results with about 3 defects for each 100 sites, in PBEsol, with the dilute limit by another method and program, which they needn't match exactly. In hosts with ample carriers, about 530 defects with no spin gave a median of 0.99 times that limit, with four fifths between 0.78 and 1.22 times, and all between 0.3 and 2.5. Another 70 weak scatterers, whose limit is under 5 µΩ·cm, gave 0.8 to 2.3 times, and 34 that were run with spin 0.2 to 1.9. In semimetals and other hosts with few carriers, 46 gave 0.1 to 3.3 times. That leaves out the cases that we call unresolved and ten whose guests lay in another place, and no larger amount was compared. The functionals share these errors, so their spread is no bound on them.", "lab check": "This method narrowly passed its lab check on crystals. r²SCAN (or PBEsol, for three with moments) was off by a factor of 1.32 on average, where our limit for passing is 1.35, against the measured residual resistivities of 21 crystals with 2 to 26% of vacancies or solutes. It gave 0.6 to 1.3 times the measured value, but 3.5 times for one nitride whose perfect crystal is unstable. It put in the right order all ten pairs that differ only in amount, and whose measured values differ by over 20%. None had interstitials or exchanged atoms, and none was of NiAl, TiN, Ru, Mo, Rh or Ir.", "results": {"r²SCAN": {"the residual resistivity, in µΩ·cm": 66.0, "the same from each cell alone, µΩ·cm": [63.7, 67.8, 66.4], "the same from η of 0.2 to 0.6 eV, µΩ·cm": 66.2, "the same for the perfect crystal, which should give zero, µΩ·cm": 0.3, "states at the Fermi level, per eV and atom": 0.83, "the perfect crystal's states there": 0.83}, "PBEsol": {"the residual resistivity, in µΩ·cm": 65.4, "the same from each cell alone, µΩ·cm": [63.6, 67.1, 65.6], "the same from η of 0.2 to 0.6 eV, µΩ·cm": 65.8, "the same for the perfect crystal, which should give zero, µΩ·cm": 0.3, "states at the Fermi level, per eV and atom": 0.87, "the perfect crystal's states there": 0.85}, "LDA": {"the residual resistivity, in µΩ·cm": 64.8, "the same from each cell alone, µΩ·cm": [62.7, 66.5, 65.2], "the same from η of 0.2 to 0.6 eV, µΩ·cm": 65.2, "the same for the perfect crystal, which should give zero, µΩ·cm": 0.3, "states at the Fermi level, per eV and atom": 0.87, "the perfect crystal's states there": 0.86}}, "the methods' range, as % of their mean": 2, "the resistivity over the number of defects for each 100 of all the sites, µΩ·cm": {"r²SCAN": 5.5, "PBEsol": 5.5, "LDA": 5.4}, "each element's rough share of the states at the Fermi level within the atoms' spheres, in r²SCAN, %": {"Ru": 100, "Mg": 0}, "the relaxed cells, in PBEsol": {"density, g/cm³": 11.2, "the perfect crystal's density, g/cm³": 12.7, "swelling over the perfect crystal with as many sites, % by volume (unsure by 0.5 points or more)": 2.5, "the largest principal strain of any cell against the perfect crystal, at equal volumes, % (unsure by up to 2 points)": 0.7, "rms move of the atoms from their sites, Å": 0.06, "shortest and typical distance from an atom of the first element to the nearest of the second, Å": {"Mg–Mg": [2.66, 2.72], "Mg–Ru": [2.56, 2.65], "Ru–Ru": [2.5, 2.59]}}, "the first cell": {"vectors, Å": [[5.398, -9.361, -8.604], [10.798, 0.002, 8.603], [-5.396, -9.354, 8.597]], "atoms, Å": [["Mg", 0.01, -12.51, 1.11], ["Mg", 4.04, -14.8, 5.34], ["Mg", 5.42, -12.47, 5.4], ["Mg", 4.07, -10.13, 1.03], ["Mg", 4.07, -10.13, 5.38], ["Mg", 4.04, -8.56, 3.23], ["Mg", 2.72, -7.81, 9.59], ["Mg", 8.1, -17.15, 5.38], ["Mg", 6.7, -8.6, -1.07], ["Mg", 5.42, -6.24, 3.16], ["Mg", 5.38, -6.22, 7.62], ["Mg", 9.47, -14.84, 5.38], ["Mg", 8.11, -12.46, 1.09], ["Mg", 6.73, -8.6, -5.45], ["Mg", 10.76, -10.91, 3.19], ["Mg", 10.79, -10.88, 7.57], ["Mg", 8.06, -7.78, -3.28], ["Mg", 6.78, -3.85, 3.24], ["Mg", 10.83, -12.58, 1.08], ["Mg", 10.76, -10.95, -1.06], ["Mg", 6.75, -0.85, 5.3], ["Mg", 12.15, -8.54, -0.99], ["Mg", 1.34, -3.9, -1.08], ["Ru", 1.37, -14.86, 1.05], ["Ru", 2.7, -15.56, 3.1], ["Ru", 1.38, -13.28, 3.3], ["Ru", 0.02, -12.48, 5.36], ["Ru", 1.35, -13.24, 7.54], ["Ru", -1.33, -10.13, 5.38], ["Ru", 0.0, -10.9, 7.52], ["Ru", -2.7, -7.81, 5.36], ["Ru", -1.34, -8.59, 7.51], ["Ru", 2.73, -17.14, 0.99], ["Ru", 4.12, -17.94, 3.14], ["Ru", 5.4, -15.52, 7.53], ["Ru", 2.71, -12.49, 1.01], ["Ru", 4.0, -13.23, 3.09], ["Ru", 2.64, -12.48, 5.41], ["Ru", 4.04, -13.25, 7.63], ["Ru", 1.37, -10.1, 1.15], ["Ru", 2.69, -11.0, 3.22], ["Ru", 1.34, -10.14, 5.38], ["Ru", 2.71, -10.9, 7.56], ["Ru", 1.34, -10.18, 9.68], ["Ru", 2.76, -10.86, 11.74], ["Ru", 0.01, -7.8, 1.05], ["Ru", 1.32, -8.58, 3.23], ["Ru", 0.0, -7.8, 5.35], ["Ru", 1.34, -8.6, 7.46], ["Ru", -0.01, -7.79, 9.62], ["Ru", 1.34, -8.55, 11.74], ["Ru", -1.36, -5.47, 5.37], ["Ru", 0.02, -6.26, 7.53], ["Ru", 4.06, -14.83, 1.05], ["Ru", 5.42, -15.64, 3.17], ["Ru", 2.7, -12.47, -3.23], ["Ru", 4.04, -13.24, -1.1], ["Ru", 6.79, -14.82, 5.39], ["Ru", 8.11, -15.54, 7.65], ["Ru", 5.39, -12.52, 1.04], ["Ru", 6.75, -13.28, 3.24], ["Ru", 6.78, -13.27, 7.6], ["Ru", 5.43, -12.47, 9.7], ["Ru", 6.75, -13.24, 11.83], ["Ru", 4.05, -10.14, -3.23], ["Ru", 5.37, -10.99, -1.15], ["Ru", 5.45, -10.98, 3.16], ["Ru", 5.45, -10.9, 7.64], ["Ru", 4.07, -10.15, 9.66], ["Ru", 5.41, -10.9, 11.81], ["Ru", 2.69, -7.78, -3.23], ["Ru", 3.95, -8.57, -1.14], ["Ru", 2.68, -7.73, 1.03], ["Ru", 2.67, -7.75, 5.44], ["Ru", 4.06, -8.58, 7.49], ["Ru", 4.04, -8.59, 11.83], ["Ru", 9.51, -17.94, 7.55], ["Ru", 1.35, -5.47, 1.12], ["Ru", 2.62, -6.19, 3.24], ["Ru", 1.31, -5.46, 5.35], ["Ru", 2.64, -6.19, 7.45], ["Ru", 6.72, -14.81, 1.05], ["Ru", 8.07, -15.6, 3.14], ["Ru", -0.03, -3.11, 1.12], ["Ru", 1.34, -3.9, 3.19], ["Ru", 5.38, -12.49, -3.26], ["Ru", 6.71, -13.28, -1.16], ["Ru", 9.46, -14.84, 9.7], ["Ru", 0.0, -15.54, 3.22], ["Ru", 8.12, -12.43, 5.36], ["Ru", 9.42, -13.28, 7.52], ["Ru", 8.1, -12.47, 9.69], ["Ru", -1.35, -13.28, 3.27], ["Ru", 6.76, -10.12, 1.13], ["Ru", 8.05, -10.9, 3.31], ["Ru", 6.81, -10.11, 5.4], ["Ru", 8.05, -10.92, 7.56], ["Ru", 6.78, -10.13, 9.72], ["Ru", 8.12, -10.91, 11.81], ["Ru", 6.75, -10.14, 13.98], ["Ru", -2.67, -10.89, 7.48], ["Ru", 5.33, -7.8, -3.25], ["Ru", 5.41, -7.76, 1.01], ["Ru", 6.77, -8.61, 3.25], ["Ru", 5.46, -7.73, 5.46], ["Ru", 6.79, -8.61, 7.55], ["Ru", 5.46, -7.82, 9.75], ["Ru", 6.78, -8.59, 11.84], ["Ru", 5.48, -7.84, 13.97], ["Ru", -4.04, -8.58, 7.55], ["Ru", 4.04, -5.46, -3.19], ["Ru", 5.38, -6.21, -1.09], ["Ru", 4.02, -5.44, 1.0], ["Ru", 4.09, -5.47, 5.32], ["Ru", 4.02, -5.48, 9.75], ["Ru", 5.43, -6.24, 11.76], ["Ru", 10.8, -15.61, 7.57], ["Ru", -2.68, -12.47, 5.33], ["Ru", 4.07, -3.9, -1.1], ["Ru", 2.7, -3.11, 1.12], ["Ru", 3.97, -3.86, 3.22], ["Ru", 2.67, -3.12, 5.37], ["Ru", 3.98, -3.92, 7.43], ["Ru", 9.44, -13.3, 3.33], ["Ru", 1.35, -0.82, 0.98], ["Ru", 2.71, -1.6, 3.22], ["Ru", 6.71, -10.19, -3.28], ["Ru", 8.05, -10.95, -1.14], ["Ru", 0.0, -17.16, 1.03], ["Ru", 10.82, -12.45, 5.39], ["Ru", 1.37, -13.33, -1.14], ["Ru", 9.43, -9.99, 1.05], ["Ru", 9.46, -10.1, 5.38], ["Ru", 9.44, -10.1, 9.75], ["Ru", -0.01, -10.9, 3.27], ["Ru", 9.41, -8.51, -1.08], ["Ru", 8.1, -7.76, 1.18], ["Ru", 9.42, -8.52, 3.27], ["Ru", 8.09, -7.79, 5.4], ["Ru", 9.45, -8.52, 7.54], ["Ru", 8.1, -7.79, 9.69], ["Ru", -1.33, -8.56, 3.23], ["Ru", 1.3, -14.79, 5.39], ["Ru", 8.13, -6.22, -0.98], ["Ru", 6.76, -5.46, 0.97], ["Ru", 8.15, -6.24, 3.27], ["Ru", 6.75, -5.51, 5.44], ["Ru", 8.14, -6.25, 7.54], ["Ru", 6.83, -5.52, 9.74], ["Ru", 8.11, -6.24, 11.84], ["Ru", 12.19, -14.86, 5.38], ["Ru", 2.7, -15.6, -1.1], ["Ru", 5.38, -3.11, 1.0], ["Ru", 5.34, -3.16, 5.36], ["Ru", 6.79, -3.9, 7.44], ["Ru", 12.18, -13.33, 3.31], ["Ru", -1.38, -10.14, 9.66], ["Ru", 5.34, -1.53, 3.15], ["Ru", 9.39, -10.13, -3.27], ["Ru", 12.11, -10.14, 5.37], ["Ru", 2.71, -10.94, -1.13], ["Ru", 10.76, -7.79, 1.17], ["Ru", 12.16, -8.52, 3.25], ["Ru", 10.8, -7.8, 5.39], ["Ru", 1.37, -8.51, -1.08], ["Ru", 9.46, -5.44, 1.11], ["Ru", 10.78, -6.22, 3.23], ["Ru", 9.47, -5.4, 5.39], ["Ru", 10.76, -6.27, 7.52], ["Ru", 9.46, -5.45, 9.68], ["Ru", 0.01, -6.25, 3.22], ["Ru", 2.7, -12.47, 9.63], ["Ru", 9.49, -3.88, 3.22], ["Ru", 8.16, -3.15, 5.44], ["Ru", 9.41, -3.89, 7.56], ["Ru", 8.12, -3.13, 9.69], ["Ru", -1.36, -3.89, 3.24], ["Ru", 8.16, -1.58, 7.59], ["Ru", 12.18, -10.11, 1.14], ["Ru", 13.52, -10.93, 3.21], ["Ru", 5.38, -17.19, 5.38], ["Ru", 13.51, -7.78, 1.15], ["Ru", 4.0, -8.6, -5.37], ["Ru", 6.76, -14.82, 9.7], ["Ru", 13.52, -6.24, 3.23], ["Ru", 12.14, -5.47, 5.31], ["Ru", 2.71, -6.26, -1.09], ["Ru", 10.8, -3.09, 5.3], ["Ru", 4.13, -10.18, 13.98], ["Ru", 10.78, -1.53, 7.53], ["Ru", 14.87, -10.12, 1.1], ["Ru", 5.34, -10.96, -5.37]]}, "run_times": ["relaxations with the learned potential PET-MAD, and not DFT, 4 runs (192 atoms): 36 to 45 s each on 4 vCPUs (AMD EPYC).", "PBEsol relaxation, in VASP, 4 runs (192 atoms): 1,174 to 2,341 s each on 32 vCPUs (AMD EPYC, Intel Xeon).", "r²SCAN single point with optical matrix elements, in VASP, 6 runs (192 atoms): 1,785 to 5,127 s each on 32 vCPUs (AMD EPYC, Intel Xeon).", "PBEsol single point with optical matrix elements, in VASP, 6 runs (192 atoms): 1,512 to 2,572 s each on 32 vCPUs (AMD EPYC, Intel Xeon).", "LDA single point with optical matrix elements, in VASP, 6 runs (192 atoms): 1,763 to 3,692 s each on 32 vCPUs (AMD EPYC, Intel Xeon)."]}